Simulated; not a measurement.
{"formula": "SrIn5", "space_group": "P6/mmm", "property": "electric field gradients and quadrupole couplings", "method": {"name": "r²SCAN", "program": "dft", "known_error": "In our tests on 74 crystals, 83 quadrupole couplings of various elements lay typically 10% from the measured ones, and within 25% four times in five, though small ones can be far off."}, "notes": ["The gradients are for atoms at rest. Vzz is the tensor's principal value of largest size. A coupling is the size of eQVzz/h, for the isotope's tabulated quadrupole moment Q (Stone, IAEA, INDC(NDS)-0833, 2021). A site's number counts its element's sites in the structure's order.", "Spin–orbit coupling is left out, which can move the gradients at and beside In. In our tests it moved some heavy elements' by next to nothing, and Bi's in Bi₂Se₃ by over half."], "caution": "Some of these results are doubtful; see the notes after them.", "structure": {"cell": {"a": 5.195, "c": 7.129}, "sites": [["Sr", "1a", 0, 0, 0], ["In", "1b", 0, 0, 0.5], ["In", "4h", "1/3", "2/3", 0.2759]], "relaxed_in": "r²SCAN", "starting_structure": "a calculated one from the Alexandria database"}, "values": {"sites": {"Sr": {"Vzz_1e21_V_per_m2": -0.8, "asymmetry": 0.0, "isotope": "87Sr", "quadrupole_coupling_size_MHz": 5.91, "highest_NQR_line_MHz": 0.985}, "In1": {"Vzz_1e21_V_per_m2": -4.14, "asymmetry": 0.0, "Vzz_axis": "along c (towards a neighbouring Sr)", "isotope": "115In", "quadrupole_coupling_size_MHz": 77.3, "highest_NQR_line_MHz": 12.9}, "In2": {"Vzz_1e21_V_per_m2": 3.76, "asymmetry": 0.0, "Vzz_axis": "along c (towards a neighbouring In)", "isotope": "115In", "quadrupole_coupling_size_MHz": 70.2, "highest_NQR_line_MHz": 11.7}}}, "ground_state": {"method": "r²SCAN", "program": "dft", "energy_above_hull_meV_per_atom": 42, "magnetic_order": "none"}, "notes_on_the_results": {"notes": ["By Löwdin's projections, In1's p orbital along the axis of Vzz holds 0.59 electrons, and the two across it 0.51 each on average; In2's p orbital along the axis of Vzz holds 0.62 electrons, and the two across it 0.66 each on average. These counts move charge from anions to cations, so they compare only between sites with like neighbours, and to about 0.03 electron. In our tests an imbalance of under 0.2 electron followed the gradient poorly.", "At Sr, a coarser mesh of k-points may change the gradient by up to a quarter, or by 0.04 × 10²¹ V/m² where it is small.", "The remaining notes are on the crystal's structure and ground state.", "Learned potentials relaxed some other structures of this formula and put them higher, and DFT didn't calculate them, so one may still be lower."]}, "run_times": {"this_property": ["r²SCAN single point with electric field gradients (6 atoms, 3,072 k-points): 10 s on 16 vCPUs (AMD EPYC).", "r²SCAN single point with electric field gradients (6 atoms, 1,296 k-points): 14 s on 4 vCPUs (AMD EPYC).", "r²SCAN single point (6 atoms, 700 k-points): 12 s on 4 vCPUs (AMD EPYC).", "Together these used 4.4 vCPU-minutes."]}}